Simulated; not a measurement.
{"formula": "Ba3Au2In7", "space_group": "R-3m", "property": "relaxed structure and formation energy", "method": {"name": "r²SCAN", "program": "dft", "known_error": "On alloys and other crystals with few anions or none in our tests, it missed measured formation enthalpies by 0.05 eV per atom and volumes by 1.5% on average. Its competing phases and elements may have used any of our builds. Put on one zero, their energies agreed within 0.13 meV per atom in nine of ten, but about one magnetic run in fifty ended in another state."}, "notes": ["A learned potential took the relaxation's first steps, and DFT finished it. No distortion of lower symmetry was looked for, except any that an order of spins or orbitals brings, so the crystal may be unstable against one.", "The values with spin–orbit coupling rest on a further run, with no atom moved. All the others leave it out.", "The hull is built from a list of measured and predicted phases of these elements, in the same method. Most of those were relaxed by a learned potential and then loosely by DFT, which in a few left the potential's cell as it was.", "In our tests the cohesive energies of 22 transition metals missed by 0.4 eV per atom on average, and a compound carries its elements' errors in proportion.", "The states at the Fermi level are averaged over about 0.1 eV.", "A label such as Ba1 counts that element's sites, in the structure's order.", "The formation energy is relative to bcc Ba, fcc Au and tetragonal In.", "Our list of phases has no other structure of this formula, so none was compared."], "structure": {"cell": {"a": 6.367, "c": 29.138}, "sites": [["Ba", "3a", 0, 0, 0], ["Ba", "6c", 0, 0, 0.1428], ["Au", "6c", 0, 0, 0.3366], ["In", "3b", 0, 0, 0.5], ["In", "18h", 0.1624, 0.8376, 0.2569]], "relaxed_in": "r²SCAN", "before_relaxation": {"source": "a calculated one from the Alexandria database", "space_group": "R-3m", "cell": {"a": 6.392, "c": 29.619}, "sites": [["Ba", "3a", 0, 0, 0], ["Ba", "6c", 0, 0, 0.1425], ["Au", "6c", 0, 0, 0.3362], ["In", "3b", 0, 0, 0.5], ["In", "18h", 0.1627, 0.8373, 0.2562]]}}, "values": {"formation_energy_eV_per_atom": -0.561, "energy_above_hull_meV_per_atom": 80, "cohesive_energy_eV_per_atom": 3.04, "band_gap_eV": 0.0, "states_at_fermi_level_per_eV_per_atom": 0.5, "unenhanced_sommerfeld_coefficient_mJ_per_K2_per_mol_of_atoms": 1.17, "density_g_per_cm3": 7.84, "volume_Å3_per_atom": 28.41, "magnetic_order": "none", "formation_energy_with_spin_orbit_eV_per_atom": -0.564, "band_gap_with_spin_orbit_eV": 0.0, "states_at_fermi_level_with_spin_orbit_per_eV_per_atom": 0.5, "dimensions_of_bonding": 3, "is_polar": false, "nearest_neighbours_Å": {"Au–In": 2.85, "In–In": 3.1, "Ba–Au": 3.68, "Ba–In": 3.72}, "neighbours": {"Ba1": "6 Au at 3.68 Å, 12 In at 3.89 Å and 2 Ba at 4.16 Å", "Ba2": "12 In (6 at 3.72, 3 at 3.74 and 3 at 3.78 Å) and 4 Ba (3 at 3.93 and 1 at 4.16 Å)", "Au": "6 In (3 at 2.85 and 3 at 2.93 Å), 3 Ba at 3.68 Å and 3 Au at 3.68 Å", "In1": "6 In at 3.24 Å and 6 Ba at 3.74 Å [icosahedron]", "In2": "2 Au at 2.85 and 2.93 Å, 5 In (2 at 3.10, 1 at 3.24 and 2 at 3.26 Å) and 5 Ba (2 at 3.72, 1 at 3.78 and 2 at 3.89 Å)"}, "lowest_mixture_of_other_formulas": [{"formula": "BaAuIn3", "space_group": "I4mm", "share_of_atoms": 0.625, "formation_energy_eV_per_atom": -0.616, "structure_is_by_analogy": true}, {"formula": "BaIn2", "space_group": "Imma", "share_of_atoms": 0.312, "formation_energy_eV_per_atom": -0.655, "structure_is_from": "the Materials Project"}, {"formula": "BaAu2", "space_group": "P6/mmm", "share_of_atoms": 0.062, "formation_energy_eV_per_atom": -0.816, "structure_is_from": "the Materials Project"}], "energy_above_that_mixture_meV_per_atom": 80}, "notes_on_the_results": {"notes": ["No lower state came from starting with parallel or opposed spins."]}, "run_times": {"relaxation_and_ground_state": ["The learned potential PET-MAD, first guess at the structure, which DFT may not use (12 atoms): 12 s on 4 vCPUs (AMD EPYC).", "r²SCAN single point, 8 runs (12 atoms): from 11 s (128 k-points, light settings) to 25 s (108 k-points, spin-polarised, light settings) on 4 vCPUs (AMD EPYC), summing to 2.2 min.", "r²SCAN single point, 3 runs (24 atoms, 64 k-points, spin-polarised, light settings): 15 to 25 s each on 16 vCPUs (AMD EPYC), summing to 56 s.", "r²SCAN relaxation, 2 runs (12 atoms): 11 s (108 k-points, 5 steps) and 15 s (256 k-points, 4 steps) on 16 vCPUs (AMD EPYC).", "r²SCAN single point with band energies (12 atoms, 196 k-points, bands at 88 k-points): 16 s on 16 vCPUs (AMD EPYC).", "r²SCAN single point with density of states (12 atoms, 64 k-points, 512-point k-mesh for the density of states): 12 s on 16 vCPUs (AMD EPYC).", "r²SCAN+SOC single point with density of states (12 atoms, 64 k-points, 512-point k-mesh for the density of states): 24 s on 16 vCPUs (AMD EPYC).", "Together these used 45 vCPU-minutes."]}}